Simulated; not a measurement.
{"series": "Ions by the loss of C2H4 from In(C2H4)X3, in the gas", "what_changes": "the ligand X", "about": "These values are gathered from the members' own records, and the series may have further members that aren't given here. A pair of members is compared in the methods that have both. The methods disagree on it if two put it in opposite orders, each by more than any stated margin, and it's otherwise too close to tell if one is within that margin. Signs are counted likewise. A percentage is null where the mean size is within the margin. Agreement between methods doesn't show that they're right.", "quantities": [{"quantity": "the threshold at 0 K of dissociative ionisation, in eV", "methods_and_checks": ["A threshold is the least energy that an electron has to bring for the parts at rest, with no barrier or resonance calculated, and a negative one means that the step gives out energy. Single points in PySCF, in a triple-zeta basis with diffuse functions (quadruple zeta for CCSD(T)), on ωB97X-D3(BJ) structures, with a shared spin–orbit shift and, unless the value is vertical, zero-point energy. A member may never have been made. Each ion has the lowest form that any start reached. Other isomers weren't searched for, and may lie lower. The check that follows covers only the members that are marked as within it. On 16 measured thresholds of dissociative ionisation (of halomethanes, three hydrides and three carbonyls), ωB97M-V is off by a mean of 0.25 eV (2.1%), which passes the limit of 3% that was set beforehand, as do its trends."], "members": [{"member": "e⁻ + InH3(C2H4) → InH3⁺ (as loosely held pieces) + C2H4 + 2 e⁻ (X = H)", "note": "InH3⁺ has 1 stretched or broken In–H bond (2.45 Å). Without the long bond, its pieces are InH2 (Hirshfeld charge +0.85) and H (Hirshfeld charge +0.15). So this value isn't comparable with an intact ion's.", "ωB97M-V": 9.98, "PBE0-D3(BJ)": 9.81, "r²SCAN-D4": 9.87, "B2GP-PLYP-D3(BJ)": 9.83, "CCSD(T)": 9.94}, {"member": "e⁻ + InMe3(C2H4) → InMe3⁺ + C2H4 + 2 e⁻ (X = Me)", "ωB97M-V": 8.34, "PBE0-D3(BJ)": 8.17, "r²SCAN-D4": 8.07, "B2GP-PLYP-D3(BJ)": 8.24, "CCSD(T)": 8.36}, {"member": "e⁻ + InF3(C2H4) → InF3⁺ + C2H4 + 2 e⁻ (X = F)", "ωB97M-V": 13.71, "PBE0-D3(BJ)": 13.52, "r²SCAN-D4": 13.37, "B2GP-PLYP-D3(BJ)": 13.95, "CCSD(T)": 13.99}, {"member": "e⁻ + InBr3(C2H4) → InBr3⁺ + C2H4 + 2 e⁻ (X = Br)", "ωB97M-V": 10.71, "PBE0-D3(BJ)": 10.54, "r²SCAN-D4": 10.53, "B2GP-PLYP-D3(BJ)": 10.68, "CCSD(T)": 10.76}], "agreement": {"margin": 0.05, "all methods": {"on_each_member's_sign": {"agree": 4, "disagree": 0}, "on_each_pair's_order": {"agree": 6, "disagree": 0}}, "PBE0-D3(BJ) against ωB97M-V": {"on_each_member's_sign": {"agree": 4, "disagree": 0}, "on_each_pair's_order": {"agree": 6, "disagree": 0}, "mean_difference": -0.175, "mean_absolute_difference_as_percent_of_the_mean_size": 1.6, "mean_absolute_difference_in_changes_between_members_as_percent_of_their_mean_size": 0.4}, "r²SCAN-D4 against ωB97M-V": {"on_each_member's_sign": {"agree": 4, "disagree": 0}, "on_each_pair's_order": {"agree": 6, "disagree": 0}, "mean_difference": -0.225, "mean_absolute_difference_as_percent_of_the_mean_size": 2.1, "mean_absolute_difference_in_changes_between_members_as_percent_of_their_mean_size": 4.6}, "B2GP-PLYP-D3(BJ) against ωB97M-V": {"on_each_member's_sign": {"agree": 4, "disagree": 0}, "on_each_pair's_order": {"agree": 6, "disagree": 0}, "mean_difference": -0.01, "mean_absolute_difference_as_percent_of_the_mean_size": 1.2, "mean_absolute_difference_in_changes_between_members_as_percent_of_their_mean_size": 7.4}, "CCSD(T) against ωB97M-V": {"on_each_member's_sign": {"agree": 4, "disagree": 0}, "on_each_pair's_order": {"agree": 6, "disagree": 0}, "mean_difference": 0.0775, "mean_absolute_difference_as_percent_of_the_mean_size": 0.9, "mean_absolute_difference_in_changes_between_members_as_percent_of_their_mean_size": 5.9}}}, {"quantity": "the threshold at 0 K of dissociative attachment, with the electron on what remains, in eV", "methods_and_checks": ["A threshold is the least energy that an electron has to bring for the parts at rest, with no barrier or resonance calculated, and a negative one means that the step gives out energy. Single points in PySCF, in a triple-zeta basis with diffuse functions (quadruple zeta for CCSD(T)), on ωB97X-D3(BJ) structures, with a shared spin–orbit shift and, unless the value is vertical, zero-point energy. A member may never have been made. Each ion has the lowest form that any start reached. Other isomers weren't searched for, and may lie lower. Thresholds of attachment aren't checked against measurements."], "members": [{"member": "e⁻ + InH3(C2H4) → InH3⁻ + C2H4 (X = H)", "ωB97M-V": -0.18, "PBE0-D3(BJ)": -0.23, "r²SCAN-D4": -0.29, "B2GP-PLYP-D3(BJ)": -0.12, "CCSD(T)": -0.24}, {"member": "e⁻ + InMe3(C2H4) → InMe3⁻ + C2H4 (X = Me)", "ωB97M-V": 0.06, "PBE0-D3(BJ)": 0.03, "r²SCAN-D4": -0.05, "B2GP-PLYP-D3(BJ)": 0.09, "CCSD(T)": 0.0}, {"member": "e⁻ + InF3(C2H4) → InF3⁻ + C2H4 (X = F)", "ωB97M-V": -1.7, "PBE0-D3(BJ)": -1.73, "r²SCAN-D4": -1.76, "B2GP-PLYP-D3(BJ)": -1.71, "CCSD(T)": -1.7}, {"member": "e⁻ + InBr3(C2H4) → InBr3⁻ + C2H4 (X = Br)", "ωB97M-V": -1.9, "PBE0-D3(BJ)": -1.92, "r²SCAN-D4": -2.01, "B2GP-PLYP-D3(BJ)": -1.88, "CCSD(T)": -1.93}], "agreement": {"margin": 0.05, "all methods": {"on_each_member's_sign": {"agree": 3, "disagree": 0, "too_close_to_tell": 1}, "on_each_pair's_order": {"agree": 6, "disagree": 0}}, "PBE0-D3(BJ) against ωB97M-V": {"on_each_member's_sign": {"agree": 3, "disagree": 0, "too_close_to_tell": 1}, "on_each_pair's_order": {"agree": 6, "disagree": 0}, "mean_difference": -0.0325, "mean_absolute_difference_as_percent_of_the_mean_size": 3.4, "mean_absolute_difference_in_changes_between_members_as_percent_of_their_mean_size": 1.2}, "r²SCAN-D4 against ωB97M-V": {"on_each_member's_sign": {"agree": 3, "disagree": 0, "too_close_to_tell": 1}, "on_each_pair's_order": {"agree": 6, "disagree": 0}, "mean_difference": -0.0975, "mean_absolute_difference_as_percent_of_the_mean_size": 10.2, "mean_absolute_difference_in_changes_between_members_as_percent_of_their_mean_size": 2.0}, "B2GP-PLYP-D3(BJ) against ωB97M-V": {"on_each_member's_sign": {"agree": 4, "disagree": 0}, "on_each_pair's_order": {"agree": 6, "disagree": 0}, "mean_difference": 0.025, "mean_absolute_difference_as_percent_of_the_mean_size": 3.1, "mean_absolute_difference_in_changes_between_members_as_percent_of_their_mean_size": 3.0}, "CCSD(T) against ωB97M-V": {"on_each_member's_sign": {"agree": 3, "disagree": 0, "too_close_to_tell": 1}, "on_each_pair's_order": {"agree": 6, "disagree": 0}, "mean_difference": -0.0375, "mean_absolute_difference_as_percent_of_the_mean_size": 3.9, "mean_absolute_difference_in_changes_between_members_as_percent_of_their_mean_size": 2.8}}}]}